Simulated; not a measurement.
{"formula": "TbCoC2", "space_group": "Amm2", "property": "surface energy and work function", "of": {"face": "(0 1 1)", "terminations": ["half a plane of Tb, with C at 0.55 Å beneath it as cut", "half a plane of Tb, with Co at 1.38 Å beneath it as cut"]}, "method": {"name": "r²SCAN on a slab", "program": "our DFT code", "known_error": "In our r²SCAN tests, work functions were 0.2 eV too low on average and up to 0.7 (37 faces of 16 crystals), and five elements' mean surface energies within 21% of measurement; compounds' are untested."}, "notes": ["The slab has no spin, so any moment that Co would take up at the face is left out.", "The surface stress is rough: in our test on one face of a metal, it went from 0.8 to 1.9 N/m with the mesh and the thickness.", "The cut leaves half of one plane on each side, and a face that ends in a whole plane can have very different values.", "The cut breaks 29.8 Tb–C (2.64 to 2.66 Å), 22.4 Tb–Co (2.92 to 2.95 Å) and 7.5 Co–C (1.93 Å) bonds per nm², for the two new faces together.", "The slab's two sides differ, so its energy and stress are their means, and any pair of numbers is in the order of the terminations.", "The slab is bare and stoichiometric. A learned potential (PET-OMat) chose its cut and starting positions, from which r²SCAN relaxed it, with its middle held. A reconstruction may have been missed, and no other thickness was tried.", "The remaining notes are on the crystal's structure and ground state.", "The crystal lies 9 meV per atom above another structure of this formula, one built by analogy with a form of SmCoC₂, in space group Cc.", "A real form can lie above another if it is made at high pressure or temperature. DFT can also misrank two forms, as r²SCAN puts rutile above anatase, and hcp Co above bcc.", "Tb is calculated as trivalent, with its 4f electrons held in the core, so their moment and levels are left out. Its PAW file is pslibrary's, regenerated with an added f projector that was set by agreement with VASP.", "r²SCAN puts the magnetic metals Cr, Fe and Co too low in energy beside many of their compounds, so one that has been made can seem unstable, most of all where that element is among its competing phases."], "caution": "Some of these results are doubtful; see the notes after them.", "structure": {"cell": {"a": 3.596, "b": 4.472, "c": 5.969}, "sites": [["Tb", "2a", 0, 0, 0], ["Co", "2b", 0.5, 0, 0.3851], ["C", "4e", 0.5, 0.1538, 0.693]], "relaxed_in": "r²SCAN", "starting_structure": "a calculated one from the Materials Project", "slab": {"atoms": 32, "thickness_A": 14.3, "surface_cell": {"a": 3.73, "b": 7.19, "gamma": 90.0}}}, "values": {"mean_surface_energy_J_per_m2": 2.53, "work_function_eV": [2.44, 2.48], "mean_tensile_surface_stress_averaged_over_directions_N_per_m": -0.8, "outer_atoms_move_out_from_slab_middle_A": [{"Tb": -0.13}, {"Tb": -0.11}]}, "ground_state": {"method": "r²SCAN", "program": "our DFT code", "energy_above_hull_meV_per_atom": 9, "magnetic_order_without_4f_moments": "none"}, "notes_on_the_results": {"notes": ["Those differ slightly, which adds to the error of any difference between the runs, and can by itself fail a check.", "Another cut of this face gives 2.39 J/m², as the mean of its two sides."]}, "run_times": {"this_property": ["The learned potential PET-OMat, first guess at the structure, which DFT may not use (4 atoms): 15 s on 4 vCPUs (Intel Xeon).", "The learned potential PET-OMat, screening and relaxations of candidate slabs, 3 runs (at most 112 atoms): from 45 s (1 face) to 3.0 min (12 faces) on 16 vCPUs, summing to 4.6 min.", "Our DFT code, r²SCAN relaxation in a fixed cell, 4 runs (cell with vacuum): from 30 s (16 atoms, 110 k-points, 6 steps) to 64 s (32 atoms, 60 k-points, 7 steps) on 16 vCPUs (AMD EPYC), summing to 2.9 min.", "Our DFT code, r²SCAN single point (32 atoms, 130 k-points, cell with vacuum): 4.7 min on 16 vCPUs (Intel Xeon).", "Our DFT code, r²SCAN single point, 5 runs: from 15 s (8 atoms, 2,470 k-points) to 72 s (32 atoms, 120 k-points, cell with vacuum) on 16 vCPUs (AMD EPYC), summing to 2.9 min.", "Our DFT code, r²SCAN single point, 2 runs (4 atoms): 43 s (4,560 k-points) and 79 s (4,290 k-points) on 4 vCPUs (AMD EPYC).", "Together these used 4.2 vCPU-hours.", "These runs were for 4 cuts of its faces together."]}}